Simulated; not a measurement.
{"formula": "CdSb", "space_group": "Pbca", "property": "an insulator's gap by self-consistent GW, with excitons in the screening", "method": {"name": "QSGW with the vertex, starting from the crystal as relaxed in r²SCAN+rVV10", "program": "VASP 6.6.1; our DFT code", "as_run": ["QSGW with the vertex, by VASP on top of our DFT code's G₀W₀, on the structure that r²SCAN+rVV10 relaxed in our DFT code, without spin–orbit coupling or phonons. Starting from HSE06, the levels and orbitals are iterated in both G and the screening, first plainly and then with the attraction between electrons and holes in the screening."], "by_quantity": ["band gap, least direct gap: QSGW with the vertex"], "in_general": "Quasiparticle self-consistent GW, with a vertex that adds the attraction between electrons and holes to its screening, and so removes most of plain QSGW's excess. A like method missed measured gaps by 0.3 eV on average over 101 crystals (Großmann and colleagues, 2025). Spin–orbit coupling and phonons, which both narrow gaps, are left out. Our DFT code calculates the first step and VASP the further cycles. Our own scripts extrapolate the first step in plane waves and k-points, add the cycles' change, corrected for their coarse mesh, and interpolate onto denser bands.", "caveats": ["The vertex's step is from 2 k-points, with 68 filled bands and 73 empty ones. The numerical error is about ±0.12 eV, its largest part from the vertex's bands and cycles."]}, "notes": ["QSGW with the vertex, by VASP on top of our DFT code's G₀W₀, on the structure that r²SCAN+rVV10 relaxed in our DFT code, without spin–orbit coupling or phonons. Starting from HSE06, the levels and orbitals are iterated in both G and the screening, first plainly and then with the attraction between electrons and holes in the screening.", "The attraction between electrons and holes makes the electrons screen more strongly, and that is what narrows the gap."], "structure": {"cell": {"a": 6.495, "b": 8.283, "c": 8.573}, "sites": [["Cd", "8c", 0.0457, 0.1207, 0.1334], ["Sb", "8c", 0.1398, 0.574, 0.8966]], "relaxed_in": "r²SCAN+rVV10", "starting_structure": "a measured one from the Crystallography Open Database"}, "values": {"band_gap_by_QSGW_with_the_vertex_in_eV": 0.45, "least_direct_gap_by_QSGW_with_the_vertex_in_eV": 0.71}, "notes_on_the_results": {"notes": ["Band gap by QSGW with the vertex: 0.45 eV, indirect, from a point near k = (0.43, 0, 0) to a point near k = (0.28, 0.23, 0.13). At their nearest, the two edges' k-points lie 0.25 Å⁻¹ apart. The least direct gap is 0.71 eV, at a point near k = (0.47, 0, 0). Here k is in the reciprocal axes of the conventional cell.", "Between the two edge states HSE06 gives a gap of 0.53 eV, one step of GW from it gives 0.54, QSGW gives 0.56 and QSGW with the vertex gives 0.45.", "Spin–orbit coupling narrows r²SCAN's gap by 0.02 eV, which isn't included."], "on_the_method": {"uncertainty_of_the_calculation": {"band gap": "0.12 eV"}}}, "run_times": {"this_calculation": ["Our DFT code, G₀W₀@HSE06 quasiparticle energies with their ground state, 3 runs (16 atoms): from 18 min (2 k-points, 1,291 bands, 105 eV screening cutoff) to 79 min (2 k-points, 2,384 bands, 165 eV screening cutoff) on 16 vCPUs, summing to 2.0 h.", "Our DFT code, G₀W₀@HSE06 quasiparticle energies with their ground state, 2 runs (16 atoms): 30 min (16 k-points, 1,187 bands, 100 eV screening cutoff) and 64 min (2 k-points, 4,555 bands, 260 eV screening cutoff) on 60 vCPUs (Intel Xeon).", "Our DFT code, G₀W₀@HSE06 quasiparticle energies with their ground state (16 atoms, 2 k-points, 1,187 bands, 100 eV screening cutoff): 41 min on 4 vCPUs (AMD EPYC).", "Our DFT code, r²SCAN+rVV10 single point with band energies (16 atoms, 54 k-points, bands at 2 k-points): 39 s on 4 vCPUs (AMD EPYC).", "Our DFT code, r²SCAN single point, 2 runs (16 atoms): 10 s (24 k-points) and 25 s (96 k-points) on 4 vCPUs (Intel Xeon).", "Our DFT code, r²SCAN single point with band energies, 3 runs (16 atoms, 54 k-points): from 13 s (bands at 29 k-points) to 23 s (bands at 85 k-points) on 16 vCPUs (Intel Xeon), summing to 51 s.", "Our DFT code, r²SCAN single point with band energies, 2 runs (16 atoms, 54 k-points): 17 s (bands at 3 k-points) and 22 s (bands at 7 k-points) on 4 vCPUs.", "Our DFT code, r²SCAN+SOC single point with band energies (16 atoms, 54 k-points, with a search for the band edges over many further k-points): 53 min on 16 vCPUs (AMD EPYC)."]}}